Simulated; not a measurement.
{"formula": "La3S4", "space_group": "I-43d", "property": "electric field gradients and quadrupole couplings", "method": {"name": "r²SCAN", "program": "dft", "known_error": "In our tests on 74 crystals, 83 quadrupole couplings of various elements lay typically 10% from the measured ones, and within 25% four times in five, though small ones can be far off."}, "notes": ["The gradients are for atoms at rest. Vzz is the tensor's principal value of largest size. A coupling is the size of eQVzz/h, for the isotope's tabulated quadrupole moment Q (Stone, IAEA, INDC(NDS)-0833, 2021)."], "caution": "Some of these results are doubtful; see the notes after them.", "values": {"sites": {"La": {"Vzz_1e21_V_per_m2": 5.04, "asymmetry": 0.0, "Vzz_axis": "along ⟨100⟩", "isotope": "139La", "quadrupole_coupling_size_MHz": 25.1, "highest_NQR_line_MHz": 5.38}, "S": {"Vzz_1e21_V_per_m2": 1.47, "asymmetry": 0.0, "isotope": "33S", "quadrupole_coupling_size_MHz": 2.47, "highest_NQR_line_MHz": 1.23}}}, "structure": {"cell": {"a": 8.758}, "sites": [["La", "12a", 0.375, 0, 0.25], ["S", "16c", 0.0746, 0.0746, 0.0746]], "relaxed_in": "r²SCAN", "starting_structure": "a measured one from the Crystallography Open Database"}, "ground_state": {"method": "r²SCAN", "program": "dft", "energy_above_hull_meV_per_atom": 25, "magnetic_order": "none"}, "notes_on_the_results": {"notes": ["Among the atoms of La, Vzz lies along 3 different directions.", "At S, a coarser mesh of k-points may change the gradient by up to a quarter, or by 0.04 × 10²¹ V/m² where it is small."]}, "run_times": {"this_property": ["r²SCAN single point with electric field gradients (14 atoms, 9×9×9 k-mesh): 7 s on 16 vCPUs (AMD EPYC).", "r²SCAN single point with electric field gradients (14 atoms, 7×7×7 k-mesh): 16 s on 4 vCPUs (AMD EPYC).", "Together these used 2.9 vCPU-minutes."]}}